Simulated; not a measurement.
{"formula": "SrCaTiNbO6", "space_group": "F-43m", "property": "orbital make-up of the electronic states", "method": {"name": "r²SCAN+U (U = 1.4 eV on Ti), with Löwdin's projections of the states", "program": "our DFT code", "known_error": "In our tests on eleven compounds of Cr to Ni, VASP's U, which acts on other orbitals than our DFT code's, gave the d states 1 to 9 points more of the valence edge, in one made the lowest empty state another band's, and moved the d states' centre up by up to 0.4 eV and the anion's p down by up to 0.6 in the five where those were compared, while another choice of orbitals often changes a share by 10 to 60% of itself."}, "notes": ["Our DFT code projects the states on free atoms' orbitals, made orthogonal by Löwdin's method, and our own script averages over energy, so counts and shares are approximate.", "The remaining notes are on the crystal's structure and ground state.", "r²SCAN+U can choose the wrong magnetic order, or give one to a crystal that really has none."], "caution": "The crystal's structure or ground state is in some doubt; see the notes after the results.", "values": {"filled_shells": null, "shares_at_the_fermi_level_percent": null}, "structure": {"cell": {"a": 7.904}, "sites": [["Sr", "4a", 0, 0, 0], ["Ca", "4b", 0.5, 0.5, 0.5], ["Ti", "4c", 0.25, 0.25, 0.25], ["Nb", "4d", 0.75, 0.75, 0.75], ["O", "24g", 0.0018, 0.25, 0.25]], "relaxed_in": "r²SCAN+U (U = 1.4 eV on Ti)", "starting_structure": "a calculated one from the Materials Project"}, "ground_state": {"method": "r²SCAN+U", "program": "our DFT code", "energy_above_hull_meV_per_atom": 53, "magnetic_order": "ferromagnetic", "kind_of_order_is_decided_in_this_method": false}, "notes_on_the_results": {"notes": ["A run for this analysis departs from the ground state's: a moment differs by 0.27 μB. So one of the two isn't converged, or they are in different states. For that reason its figures, which follow, don't count as the crystal's values. Filled states per atom, of the shells that this analysis covers, with their centre, and in brackets their mean energies around the 10% and the 90% mark: Ti 3d, 2.1 electrons at −5.50 eV (−7.83 to −0.22); Nb 4d, 2.8 electrons at −6.51 eV (−7.98 to −0.81); O 2p, 5.1 electrons at −5.76 eV (−7.67 to −4.14). Energies are from the Fermi level, and states are counted down to −12 eV. A shell may have gaps between its marks, and a little weight in a distant band can pull either one far out. The U lowers the filled states of the shell that it acts on and raises the empty ones, so these figures depend on its size.", "A run for this analysis departs from the ground state's: a moment differs by 0.27 μB. So one of the two isn't converged, or they are in different states. For that reason its figures, which follow, don't count as the crystal's values. States at the Fermi level, per eV and per atom of each element: Sr 4d 0.032, Ca 3d 0.048, Ti 3d 0.975, Nb 4d 0.902 and O 2p 0.032. So the states there are 1% Sr 4d, 2% Ca 3d, 45% Ti 3d, 41% Nb 4d, 9% O 2p and 1% in other orbitals. All the states, of both spins, per eV and atom: 0.218 at the Fermi level. Below it they average 0.202 over 0.3 eV and 0.067 over 1.5 eV, and above it 0.240 and 0.409. Within 1.5 eV of the Fermi level, and averaged over about 0.1 eV, that density is highest (0.84) at the upper end of that range. Unaveraged, it is under 0.002, as in a gap or a very light band, from about −3.48 to −0.68 eV. The U lowers the filled states of the shell that it acts on and raises the empty ones, so these figures depend on its size.", "The remaining notes are on the crystal's structure and ground state.", "The magnetic order is undecided, since the lowest states are too close to rank with confidence.", "The crystal comes out as a metal with its U, which suits insulators: a U favours moments, and an order of charges or orbitals that would open a gap can be missed."]}, "run_times": {"this_property": ["Our DFT code, r²SCAN+U single point with density of states, 8 runs (10 atoms, 15×15×15 k-mesh for the density of states, spin-polarised): from 35 s (8×8×8 k-mesh) to 52 s (12×12×12 k-mesh) on 16 vCPUs (AMD EPYC), summing to 6.0 min.", "Of these, the runs added for the analysis of the shells (methods run: r²SCAN+U) used 49 vCPU-minutes.", "Of these, the runs added for the analysis of the Fermi level (methods run: r²SCAN+U) used 46 vCPU-minutes.", "A calculation may also rest on runs that weren't added for it."]}}